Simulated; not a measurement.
{"formula": "La2MgIr3Si4", "space_group": "P-4m2", "property": "relaxed structure and formation energy", "method": {"name": "r²SCAN", "program": "dft", "known_error": "On alloys and other crystals with few anions or none in our tests, it missed measured formation enthalpies by 0.05 eV per atom and volumes by 1.5% on average. Its competing phases and elements may have used any of our builds. Put on one zero, their energies agreed within 0.13 meV per atom in nine of ten, but about one magnetic run in fifty ended in another state."}, "notes": ["A learned potential took the relaxation's first steps, and DFT finished it. No distortion of lower symmetry was looked for, except any that an order of spins or orbitals brings, so the crystal may be unstable against one.", "The values with spin–orbit coupling rest on a further run, with no atom moved. All the others leave it out.", "The hull is built from a list of measured and predicted phases of these elements, in the same method. Most of those were relaxed by a learned potential and then loosely by DFT, which in a few left the potential's cell as it was.", "In our tests the cohesive energies of 22 transition metals missed by 0.4 eV per atom on average, and a compound carries its elements' errors in proportion.", "The states at the Fermi level are averaged over about 0.1 eV.", "A label such as Ir1 counts that element's sites, in the structure's order.", "The formation energy is relative to double hcp La, hcp Mg, fcc Ir and diamond Si.", "Our list of phases has no other structure of this formula, so none was compared."], "structure": {"cell": {"a": 4.248, "c": 10.194}, "sites": [["La", "2g", 0, 0.5, 0.2606], ["Mg", "1a", 0, 0, 0], ["Ir", "1b", 0.5, 0.5, 0], ["Ir", "2g", 0, 0.5, 0.6184], ["Si", "1c", 0.5, 0.5, 0.5], ["Si", "1d", 0, 0, 0.5], ["Si", "2g", 0, 0.5, 0.8557]], "relaxed_in": "r²SCAN", "before_relaxation": {"source": "a calculated one from the Alexandria database", "space_group": "P-4m2", "cell": {"a": 4.264, "c": 10.224}, "sites": [["La", "2g", 0, 0.5, 0.262], ["Mg", "1a", 0, 0, 0], ["Ir", "1b", 0.5, 0.5, 0], ["Ir", "2g", 0, 0.5, 0.6187], ["Si", "1c", 0.5, 0.5, 0.5], ["Si", "1d", 0, 0, 0.5], ["Si", "2g", 0, 0.5, 0.8556]]}}, "values": {"formation_energy_eV_per_atom": -0.915, "energy_above_hull_meV_per_atom": 73, "cohesive_energy_eV_per_atom": 5.88, "band_gap_eV": 0.0, "states_at_fermi_level_per_eV_per_atom": 0.54, "unenhanced_sommerfeld_coefficient_mJ_per_K2_per_mol_of_atoms": 1.28, "density_g_per_cm3": 8.95, "volume_Å3_per_atom": 18.4, "magnetic_order": "none", "formation_energy_with_spin_orbit_eV_per_atom": -0.914, "band_gap_with_spin_orbit_eV": 0.0, "states_at_fermi_level_with_spin_orbit_per_eV_per_atom": 0.54, "dimensions_of_bonding": 3, "is_polar": false, "nearest_neighbours_Å": {"Ir–Si": 2.42, "Mg–Si": 2.58, "La–Si": 3.23}, "neighbours": {"La": "8 Si at 3.23 Å, 6 Ir (4 at 3.25 and 2 at 3.40 Å) and 2 Mg at 3.40 Å", "Mg": "4 Si at 2.58 Å, 4 Ir at 3.00 Å and 4 La at 3.40 Å", "Ir1": "4 Si at 2.58 Å, 4 Mg at 3.00 Å and 4 La at 3.40 Å", "Ir2": "5 Si (1 at 2.42 and 4 at 2.44 Å) and 4 La at 3.25 Å", "Si1 and Si2": "4 Ir at 2.44 Å, 4 Si at 3.00 Å and 4 La at 3.23 Å", "Si3": "3 Ir (1 at 2.42 and 2 at 2.58 Å), 2 Mg at 2.58 Å and 4 La at 3.23 Å"}, "shortest_distances_of_other_pairs_Å": {"Ir–Ir": 3.85}, "lowest_mixture_of_other_formulas": [{"formula": "LaIr2Si2", "space_group": "I4/mmm", "share_of_atoms": 0.5, "formation_energy_eV_per_atom": -1.125, "structure_is_from": "the Materials Project"}, {"formula": "La2IrSi3", "space_group": "P6/mmm", "share_of_atoms": 0.3, "formation_energy_eV_per_atom": -0.992, "structure_is_by_analogy": true}, {"formula": "Mg2IrSi", "space_group": "P6_3/mmc", "share_of_atoms": 0.2, "formation_energy_eV_per_atom": -0.642, "structure_is_from": "OQMD"}], "energy_above_that_mixture_meV_per_atom": 73}, "notes_on_the_results": {"notes": ["No lower state came from starting with parallel or opposed spins."]}, "run_times": {"relaxation_and_ground_state": ["The learned potential PET-MAD, first guess at the structure, which DFT may not use (10 atoms): 13 s on 4 vCPUs (AMD EPYC).", "r²SCAN single point, 8 runs (10 atoms): from 10 s (200 k-points, light settings) to 24 s (196 k-points, spin-polarised, light settings) on 4 vCPUs, summing to 2.3 min.", "r²SCAN single point, 3 runs (20 atoms, spin-polarised, light settings): from 16 s (100 k-points) to 24 s (128 k-points) on 16 vCPUs (AMD EPYC), summing to 59 s.", "r²SCAN relaxation (10 atoms, 196 k-points, 5 steps): 25 s on 4 vCPUs (AMD EPYC).", "r²SCAN single point with band energies (10 atoms, 256 k-points, bands at 126 k-points): 19 s on 16 vCPUs (Intel Xeon).", "r²SCAN single point with density of states (10 atoms, 147 k-points, 1,176-point k-mesh for the density of states): 18 s on 4 vCPUs (AMD EPYC).", "r²SCAN+SOC single point with density of states (10 atoms, 147 k-points, 1,176-point k-mesh for the density of states): 29 s on 16 vCPUs (AMD EPYC).", "Together these used 41 vCPU-minutes."]}}